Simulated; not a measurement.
{"formula": "RhSnTe4", "space_group": "C2/m", "property": "plasma frequency and Fermi velocity", "method": {"name": "r²SCAN+rVV10", "program": "The DFT code and BoltzTraP2 26.3.1", "known_error": "In our tests on 28 metals, its plasma frequencies missed the measured ones by 13% in the median and were mostly too high, most of all in the magnets Fe and FeSn, at 1.7 and 2.6 times the measured."}, "notes": ["BoltzTraP2 interpolated the bands from 2822 irreducible k-points. The sums over the Fermi surface are at 300 K, without spin–orbit coupling. The plasma frequency is Drude's, unscreened. All electrons are taken to have one mean free path λ, which isn't calculated. Correlations that make electrons heavier are left out."], "structure": {"cell": {"a": 12.271, "b": 3.95, "c": 7.148, "beta": 103.07}, "sites": [["Rh", "2a", 0, 0, 0], ["Sn", "2d", 0, 0.5, 0.5], ["Te", "4i", 0.1364, 0, 0.347], ["Te", "4i", 0.3789, 0, 0.1001]], "relaxed_in": "r²SCAN+rVV10", "starting_structure": "a calculated one from the Alexandria database"}, "values": {"plasma_frequency_eV": 2.58, "rms_fermi_velocity_1e5_m_per_s": 3.84, "resistivity_times_mean_free_path_1e-16_ohm_m2": 31.1, "lowest_plasma_frequency_eV": 1.87, "highest_plasma_frequency_eV": 3.38, "resistivity_times_mean_free_path_along_best_axis_1e-16_ohm_m2": 19.1, "resistivity_times_mean_free_path_along_worst_axis_1e-16_ohm_m2": 54.0}, "ground_state": {"method": "r²SCAN+rVV10", "program": "dft", "energy_above_hull_meV_per_atom": 50, "magnetic_order": "none"}, "notes_on_the_results": {"notes": ["The plasma frequency is 3.38 eV along b, 2.24 at 10° from the normal to the bc plane and 1.87 at 10° from c, with a root mean square of 2.58. On their own k-mesh, these sums have 0.48 states per eV and atom at the Fermi level.", "The resistivity times λ is 19.1 × 10⁻¹⁶ Ω m² along b, 39.1 at 8° from the normal to the bc plane and 54.0 at 8° from c, with a harmonic mean of 31.1."]}, "run_times": {"this_property": ["r²SCAN+rVV10 single point with band energies, 8 runs (6 atoms, 288 k-points): from 11 s (bands at 137 k-points) to 26 s (bands at 1,411 k-points) on 16 vCPUs (AMD EPYC), summing to 2.1 min.", "BoltzTraP2, band interpolation and Boltzmann transport, 4 runs (6 atoms, 5 bands): from 3 s (137 irreducible k-points) to 51 s (2,822 irreducible k-points) on 4 vCPUs (AMD EPYC), summing to 62 s.", "Together these used 38 vCPU-minutes."]}}